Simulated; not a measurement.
{"formula": "Zr2VFe3", "space_group": "R-3m", "property": "surface energy and work function", "of": {"face": "(1 0 -1 1)", "terminations": ["Zr, with Fe at 0.52 Å beneath it as cut", "VFe2, with Zr at 1.56 Å beneath it as cut"]}, "method": {"name": "r²SCAN on a slab", "program": "dft", "known_error": "In our r²SCAN tests on four faces of Fe and Ni, work functions were 0.25 to 1.0 eV too low, and Fe's mean surface energy matched measurement; other magnets' are untested."}, "notes": ["The slab was started in the crystal's magnetic order, and no other was tried at the face.", "The surface stress is rough: in our test on one face of a metal, it went from 0.8 to 1.9 N/m with the mesh and the thickness.", "The moments are sizes, for each element's outermost atoms, however deep those lie. Each is within a sphere whose radius is about 0.4 of its atom's shortest bond, so a change in that bond at the face changes the value by that alone.", "The slab's two sides differ, so its energy and stress are their means, and any pair of numbers is in the order of the terminations.", "The slab is bare and stoichiometric. A learned potential (PET-OMat) chose its cut and starting positions, from which r²SCAN relaxed it, with its middle held. A reconstruction may have been missed, and no other thickness was tried.", "The remaining notes are on the crystal's structure and ground state.", "r²SCAN puts the magnetic metals Cr, Fe and Co too low in energy beside many of their compounds, so one that has been made can seem unstable, most of all where that element is among its competing phases.", "r²SCAN can give a metal moments that are too large, or that the real one lacks, and can choose the wrong order."], "values": {"mean_surface_energy_J_per_m2": 2.37, "work_function_eV": [3.61, 4.59], "mean_tensile_surface_stress_averaged_over_directions_N_per_m": 1.3, "outer_atoms_move_out_from_slab_middle_A": [{"Zr": -0.09}, {"V": 0.12, "Fe": -0.15}], "moment_within_spheres_of_topmost_atoms_μB": [{"Zr": 0.61, "Fe": 2.9, "V": 1.21}, {"Zr": 0.45, "Fe": 2.73, "V": 2.28}], "their_moment_within_spheres_in_the_crystal_μB": [{"Zr": 0.41, "Fe": 2.44, "V": 1.37}, {"Zr": 0.41, "Fe": 2.44, "V": 1.37}]}, "structure": {"cell": {"a": 5.097, "c": 12.295}, "sites": [["Zr", "6c", 0, 0, 0.3753], ["V", "3a", 0, 0, 0], ["Fe", "9d", 0.5, 0, 0.5]], "relaxed_in": "r²SCAN", "starting_structure": "a guess, made by putting other elements into another crystal's structure, and relaxing or resizing it with learned potentials", "slab": {"atoms": 18, "thickness_A": 12.5, "surface_cell": {"a": 5.05, "b": 5.05, "gamma": 119.3}}}, "ground_state": {"method": "r²SCAN", "program": "dft", "energy_above_hull_meV_per_atom": 5, "magnetic_order": "ferrimagnetic"}, "notes_on_the_results": {"notes": ["The cut breaks 27.0 Zr–Fe (2.96 to 2.97 Å), 13.5 Zr–V (2.99 Å), 9.0 Fe–Fe (2.55 Å), 4.5 V–Fe (2.52 Å) and 4.5 Zr–Zr (3.12 Å) bonds per nm², for the two new faces together.", "Another cut of this face gives 2.49 J/m²."]}, "run_times": {"this_property": ["The learned potential PET-OMat, first guess at the structure, which DFT may not use (6 atoms): 9 s on 4 vCPUs (AMD EPYC).", "The learned potential PET-OMat, screening and relaxations of candidate slabs, 4 runs (at most 96 atoms): from 33 s (1 face) to 3.3 min (12 faces) on 16 vCPUs, summing to 5.6 min.", "r²SCAN relaxation in a fixed cell, 5 runs (spin-polarised, cell with vacuum): from 33 s (18 atoms, 64 k-points, 6 steps) to 5.3 min (36 atoms, 32 k-points, 7 steps) on 16 vCPUs, summing to 12 min.", "r²SCAN single point, 10 runs (spin-polarised): from 33 s (6 atoms, 1,936 k-points) to 5.4 min (36 atoms, 66 k-points, cell with vacuum) on 16 vCPUs, summing to 18 min.", "Together these used 9.4 vCPU-hours.", "These runs were for 5 cuts of its faces together."]}}